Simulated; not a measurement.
{"formula": "V8W", "space_group": "I4/mmm", "property": "Bader charges", "method": {"name": "r²SCAN, with Bader's analysis of the density", "program": "our DFT code", "known_error": "In our tests on over 100 crystals, our DFT code's and VASP's mean charges of an element differed by 0.01 e in the median, and by about 0.3 e at most, in perchlorates, where our DFT code's match a calculation with all the electrons."}, "notes": ["Sites are numbered by element in the order of the structure's list, and are given only where an element's atoms differ by 0.05 e or more.", "A Bader charge is not an oxidation state: in a salt it's usually smaller, and in an alloy it also counts how the atoms share the space.", "Our own script averages the atoms' charges, and gives any maximum of the density on a bond between two like atoms of a non-metal or metalloid to those atoms.", "Electrons between the atoms, as in an electride, count as an atom's unless the density has a maximum there.", "The values leave out spin–orbit coupling."], "caution": "The crystal's structure or ground state is in some doubt; see the notes after the results.", "structure": {"cell": {"a": 9.038, "c": 3.015}, "sites": [["V", "8h", 0.3315, 0.3315, 0], ["V", "8i", 0.3356, 0, 0], ["W", "2a", 0, 0, 0]], "relaxed_in": "r²SCAN", "starting_structure": "a calculated one from the Alexandria database"}, "values": {"mean_charges_e": {"V": 0.15, "W": -1.21}, "charges_of_unlike_sites_e": {"V1": 0.22, "V2": 0.08}, "mean_basin_volumes_Å3": {"V": 12.9, "W": 20.3}}, "ground_state": {"method": "r²SCAN", "program": "our DFT code", "energy_above_hull_meV_per_atom": 8, "magnetic_order": "antiferromagnetic", "kind_of_order_is_decided_in_this_method": false}, "notes_on_the_results": {"notes": ["The remaining notes are on the crystal's structure and ground state.", "The magnetic order is undecided, since the lowest states are too close to rank with confidence. DFT often gives a metal weak moments that the real one lacks, so this one's may not be real.", "In its magnetic order, a distortion strains the crystal by up to 0.8%, which is averaged out in the structure that is given."]}, "run_times": {"this_property": ["Our DFT code, r²SCAN single point with Bader charges (18 atoms, 384 k-points, spin-polarised): 6.7 min on 16 vCPUs (AMD EPYC)."]}}